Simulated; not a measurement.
{"formula": "Sc4ZrO", "space_group": "C2/c", "property": "surface energy and work function", "of": {"face": "(0 0 1)", "terminations": ["Zr, with Sc at 0.51 Å beneath it as cut", "Sc, with Sc at 0.62 Å and O at 0.96 Å beneath it as cut"]}, "method": {"name": "r²SCAN on a slab", "program": "dft", "known_error": "In our r²SCAN tests on four faces of Fe and Ni, work functions were 0.25 to 1.0 eV too low, and Fe's mean surface energy matched measurement; other magnets' are untested."}, "notes": ["Those differ slightly, which adds to the error of any difference between the runs, and can by itself fail a check.", "The slab was started in the crystal's magnetic order, and no other was tried at the face.", "The surface stress is rough: in our test on one face of a metal, it went from 0.8 to 1.9 N/m with the mesh and the thickness.", "The cut breaks 27.1 Sc–Sc (3.13 to 3.22 Å), 12.3 Sc–Zr (3.17 to 3.32 Å), 4.9 Sc–O (2.25 Å) and 2.5 Zr–Zr (3.24 Å) bonds per nm², for the two new faces together.", "The slab's two sides differ, so its energy and stress are their means, and any pair of numbers is in the order of the terminations.", "The slab is bare and stoichiometric. A learned potential (PET-OMat) chose its cut and starting positions, from which r²SCAN relaxed it, with its middle held. A reconstruction may have been missed, and no other thickness was tried."], "caution": "The crystal's structure or ground state is in some doubt; see the notes after the results.", "structure": {"cell": {"a": 14.348, "b": 5.662, "c": 6.083, "beta": 105.02}, "sites": [["Sc", "8f", 0.1001, 0.0929, 0.9423], ["Sc", "8f", 0.2025, 0.4362, 0.6631], ["Zr", "4e", 0, 0.4018, 0.25], ["O", "4c", 0.25, 0.25, 0]], "relaxed_in": "r²SCAN", "starting_structure": "a calculated one from the Alexandria database", "slab": {"atoms": 48, "thickness_A": 11.8, "surface_cell": {"a": 5.66, "b": 14.35, "gamma": 90.0}}}, "values": {"mean_surface_energy_J_per_m2": 1.54, "work_function_eV": [3.18, 2.87], "mean_tensile_surface_stress_averaged_over_directions_N_per_m": 1.0, "outer_atoms_move_out_from_slab_middle_A": [{"Zr": -0.42}, {"Sc": -0.2}]}, "ground_state": {"method": "r²SCAN", "program": "dft", "energy_above_hull_meV_per_atom": 25, "magnetic_order": "antiferromagnetic", "kind_of_order_is_decided_in_this_method": false}, "notes_on_the_results": {"notes": ["Another cut of this face gives 1.41 J/m².", "Another cut of this face gives 1.51 J/m².", "The remaining notes are on the crystal's structure and ground state.", "The magnetic order is undecided, since the lowest states are too close to rank with confidence. DFT often gives a metal weak moments that the real one lacks, so this one's may not be real."]}, "run_times": {"this_property": ["The learned potential PET-OMat, first guess at the structure, which DFT may not use (24 atoms): 9 s on 4 vCPUs (AMD EPYC).", "The learned potential PET-OMat, screening and relaxations of candidate slabs, 4 runs (at most 96 atoms): from 66 s (1 face) to 6.3 min (14 faces) on 16 vCPUs (AMD EPYC), summing to 11 min.", "r²SCAN relaxation in a fixed cell (96 atoms, 14 k-points, spin-polarised, cell with vacuum, 8 steps): 31 min on 32 vCPUs (AMD EPYC).", "r²SCAN relaxation in a fixed cell, 6 runs (spin-polarised, cell with vacuum): from 2.2 min (24 atoms, 42 k-points, 6 steps) to 22 min (48 atoms, 25 k-points, 8 steps) on 16 vCPUs (AMD EPYC), summing to 64 min.", "r²SCAN single point (96 atoms, 30 k-points, spin-polarised, cell with vacuum): 22 min on 32 vCPUs (AMD EPYC).", "r²SCAN single point (24 atoms, 90 k-points, spin-polarised, cell with vacuum): 21 min on 4 vCPUs (Intel Xeon Platinum 8259CL).", "r²SCAN single point, 7 runs (spin-polarised): from 5.3 min (48 atoms, 245 k-points) to 23 min (48 atoms, 40 k-points, cell with vacuum) on 16 vCPUs (AMD EPYC), summing to 76 min.", "r²SCAN single point (24 atoms, 600 k-points, spin-polarised): 3.3 h on 16 vCPUs (AMD EPYC).", "r²SCAN single point, 2 runs (spin-polarised): 14 s (48 atoms, 225 k-points) and 30 s (24 atoms, 600 k-points) on one H100 GPU.", "r²SCAN single point (24 atoms, 450 k-points, spin-polarised): 4.4 min on 16 vCPUs (AMD EPYC).", "Together these used 124 vCPU-hours and 44 s of an H100.", "These runs were for 7 cuts of its faces together."]}}